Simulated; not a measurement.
{"formula": "La3Zn2Ga", "space_group": "P4/mmm", "property": "magnetic ground state among collinear orders", "method": {"name": "r²SCAN", "program": "dft", "known_error": "On metals with no moment on V to Ni or in an f shell in our tests, it told rightly whether a magnet has a net moment or is an antiferromagnet in 4 of 7, gave moments to 7 of 18 that have no magnetic order, and made weak magnets' moments several times too large. Its competing phases and elements may have used any of our builds. Put on one zero, their energies agreed within 0.13 meV per atom in nine of ten, but about one magnetic run in fifty ended in another state."}, "notes": ["The moments are spins alone, and a site's is that within a sphere whose radius is about 0.4 of its atom's shortest bond.", "A label such as La1 counts that element's sites, in the structure's order.", "The polarisation is averaged over about 0.1 eV."], "caution": "Some of these results are doubtful; see the notes after them.", "structure": {"cell": {"a": 3.737, "c": 11.428}, "sites": [["La", "1a", 0, 0, 0], ["La", "2g", 0, 0, 0.334], ["Zn", "2h", 0.5, 0.5, 0.1632], ["Ga", "1d", 0.5, 0.5, 0.5]], "relaxed_in": "r²SCAN", "starting_structure": "a calculated one from the Alexandria database"}, "values": {"magnetic_order": "ferromagnetic", "kind_of_order_is_decided_in_this_method": false, "net_moment_μB_per_formula_unit": 0.39, "magnetisation_T": 0.029, "site_moments_μB": {"La1": 0.11}, "spin_polarisation_at_fermi_level_percent": 13, "list_of_orders": [{"order": "parallel spins", "energy_meV_per_magnetic_atom": 0}, {"order": "no moments", "energy_meV_per_magnetic_atom": 4.9}]}, "ground_state": {"method": "r²SCAN", "program": "dft", "energy_above_hull_meV_per_atom": 32}, "notes_on_the_results": {"notes": ["By their coarse meshes of k-points, the list's energies can be several meV off.", "The magnetic order is undecided, since a rougher run with opposed spins, which are slight within the atomic spheres, ended near or below parallel spins and wasn't followed up. The values are for the lowest of the other states. DFT often gives a metal weak moments that the real one lacks, so this one's may not be real.", "No state is clearly lower than this one, of those found from six collinear starts. The list's distances and energies, per magnetic atom, are from rougher runs with fewer k-points, on the structure relaxed from parallel spins. With the full k-points, and relaxed only where that promised a gain, the best other state lies 6.3 meV per magnetic atom higher. Most of the moment lies outside the spheres of the atoms that count as magnetic, so these energies aren't couplings between those atoms' spins. One rougher run, whose opposed spins are slight within the atomic spheres, ended 0.8 meV per magnetic atom below parallel spins, and isn't counted among the other states. So parallel spins may lead by less or not at all. The atoms that count as magnetic here are 1/3 of the La."]}}